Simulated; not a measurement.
{"formula": "Y3Pd2AgIn3", "space_group": "P-62m", "property": "optical response and colour of a metal", "method": {"name": "r²SCAN", "program": "dft", "known_error": "In our tests on 21 metals, its reflectance near 633 nm missed the measured one by 4 percentage points in the median, but by 19 to 28 in copper, TiN and AuAl₂, and in an earlier test by 38 in VN."}, "notes": ["The spectrum is that of independent particles, without local fields or spin–orbit coupling. The free electrons' damping isn't calculated, but taken as 0.1 eV. The transitions between bands are smeared by 0.1 eV, and their lifetimes, which would smooth peaks and dips, are left out.", "A reflectance is a flat surface's at normal incidence, and the colour is that of its mirror reflection in daylight. They and ε are means over polarisations. The film is free-standing and has that mean ε, and the sunlight is AM1.5G. The sphere is far smaller than the wavelength, and a value for a range is a mean over photon energy. The dip is the lowest clear local minimum from 390 to 750 nm, and its place is only rough.", "The lowest plasmon is taken as the first energy at which ε₁ rises through zero with an ε₂ under 2, or under 5 if that zero is sharp. The strongest peak of energy loss can lie far higher. Over 8 eV ε₁ often grazes zero, so the plasmon can be many eV wide, and another zero could have counted. Its energy hasn't been tested against measurement."], "structure": {"cell": {"a": 7.822, "c": 3.765}, "sites": [["Y", "3f", 0.4078, 0, 0], ["Pd", "2d", "1/3", "2/3", 0.5], ["Ag", "1a", 0, 0, 0], ["In", "3g", 0.7312, 0, 0.5]], "relaxed_in": "r²SCAN", "starting_structure": "a calculated one from the Open Quantum Materials Database"}, "values": {"unscreened_plasma_energy_of_free_electrons_eV": 3.65, "least_unscreened_plasma_energy_over_polarisations_eV": 2.82, "polarisation_of_plasmon_and_onset": "along c", "lowest_plasmon_eV": 12.02, "interband_onset_eV": null, "reflectance_percent": {"450 nm": 47, "550 nm": 54, "633 nm": 54, "650 nm": 53}, "permittivity_at_633_nm": {"ε1": 0.72, "ε2": 21}, "dip_in_reflectance": {"wavelength_nm": 420, "reflectance_percent": 45}, "interband_ε2": {"0.5 eV": 18, "0.75 eV": 16, "1 eV": 28, "1.25 eV": 41, "1.5 eV": 28, "2 eV": 21, "3 eV": 13, "5 eV": 6.1}, "colour_CIELAB": {"L*": 78, "a*": -2, "b*": 6, "C*": 6}, "sunlight_absorbed_by_an_opaque_piece_percent": 43, "daylight_through_a_10_nm_film_percent": 24, "width_of_hyperbolic_range_eV": 0.0, "absorption_of_a_small_sphere_in_water_um2_per_um3": {"400 to 700 nm": 17, "700 to 1350 nm": 4.6}, "mean_interband_ε2_from_800_to_2500_nm": 27}, "ground_state": {"method": "r²SCAN", "program": "dft", "energy_above_hull_meV_per_atom": 0, "magnetic_order": "none"}, "notes_on_the_results": {"notes": ["The free electrons' plasma energy is 3.65 eV (2.8 across c and 4.9 along c). The plasmon is given for light polarised along c, where the crystal conducts best. That polarisation's ε₁ first rises through zero at 0.89 eV, but with an ε₂ of 10 that is too damped to count as a plasmon. The lowest zero that is sharp, or has little loss, is the plasmon at 12.02 eV.", "Up to 8 eV, the mean ε₂ of the transitions between bands has a local peak of 43 at 1.2 eV. For light polarised along c, the ε₂ of the transitions between bands is already over 1 at 0.3 eV, the lowest energy that is looked at, so no onset is given. A clear window, in which it stays under 1 just above the plasmon, is looked for only where the plasmon lies under 5 eV.", "At 633 nm, by axis, ε is 2.0 + 23i across c and −1.8 + 17i along c.", "The absorption of a small sphere of it in water has no strong, clear peak between 0.5 and 5 eV, but rises to 91 μm² per μm³ by 5 eV. The sphere's plasmon needs ε₁ near −3.5 and a small ε₂.", "From 1.23 eV to 2.07 eV, ε₁ is negative for one polarisation and positive for another, and that is the widest of several such stretches. But to count as hyperbolic it has to be larger in size than ε₂ in both, and no such range is 0.05 eV wide. Within that stretch it comes nearest at 1.27 eV, where ε is 5.6 + 39i across c and −6.6 + 41i along c."]}, "run_times": {"this_property": ["r²SCAN single point with independent-particle optics (9 atoms, 432 k-points, 148 bands, k·p interpolation between the k-points): 2.2 min on 4 vCPUs (AMD EPYC)."]}}